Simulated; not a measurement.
{"step": "AlH3(N(CH3)3)* → AlH3* + N(CH3)3*", "covered_by": "PF3*, 2 in the cell, or 2.1 a nm²", "face": "NiAl(110)", "about": "Part of a network of reactions for the thermal atomic layer deposition of NiAl on itself. The slab was cut from the crystal at rev-vdW-DF2's lattice (a = 2.881 Å), and is 6.2 Å thick, with its lowest 50% of atoms held and Al and Ni outermost. In rev-vdW-DF2 it had the lowest surface energy of 8 endings of 5 low-index faces that aren't polar, each in its smallest cell, at chemical potentials midway between those of the film's equilibria with its two neighbouring solids. In rev-vdW-DF2's tests of this slab with Cl, CO and an adatom, a finer k-mesh than the energies' moved an energy of adsorption by up to 0.02 eV (1.2%), a wider cell (where the site was the same) by 0.01 eV (1.1%), and more held layers by 0.04 eV (2.9%), where the percentages are of those energies' mean size.", "method": "Plane-wave PAW DFT in our DFT code. rev-vdW-DF2 made the structures and vibrations, from starts that learned potentials proposed, and r²SCAN+rVV10, optB88-vdW and RPBE are single points on those structures. optB88-vdW is close kin to rev-vdW-DF2, so their agreement shows little. RPBE has no dispersion, so it binds large fragments too weakly, to the slab and to each other. A star marks what is adsorbed. Energies are electronic, with no zero-point energy unless they say so. PET-MAD ran with D3 dispersion. The slab is Al32Ni32, with its lowest 32 atoms held, in a cell of 0.94 nm² by 25 Å, with a dipole correction. Its k-mesh is 2×2 shifted for structures and 3×3 for energies, which are extrapolated from a Gaussian smearing of 0.2 eV. Each energy had a search for lower electronic states. rev-vdW-DF2's also tested for a magnet, and the other methods have spin only where it found one. In a bond or a structure the slab's atoms are marked (s) and the layer's (l), and z is from the slab's highest atom under the layer alone. Atoms count as bonded within 1.22 times the sum of their covalent radii plus 0.1 Å, and hollows of different stacking aren't told apart. Wavenumbers are with the slab held still, so by the reduced mass the stretch of a bond to one of its atoms is too low, by up to about half where that atom is much the lighter. The layer is held still too, so the stretch of a heavy atom's bond to one of its light atoms can be several times too low. The layer's copies are spectators, and whatever the equation names is added to them. Every structure has that same count, which stay whole on the slab but are arranged anew, and its energy is taken against the layer alone, as its own search arranged it, which needn't be the lowest way. What is added can squeeze the spectators into the rest of a small cell, which can cost more than on a wide face at this coverage. Only a metal atom that is added, bare or in a complex, may bond to spectators, and not if one of its ligands is their like. Any other bond to one counts as another species, and so as another step. Whether such a layer would form, or last at a process's temperature, isn't tested here. Each reactant and product is at its lowest found, in a cell of its own with the whole layer. But AlH3(N(CH3)3)* was sought by landing the free molecule, so a lower form may lie behind a barrier. A path may pass through such a form, and the values still count from the given one.", "the_layer_alone_in_rev-vdW-DF2": {"copies_by_their_bonds": {"P to 1 Ni": 2}}, "search": "The learned potential PET-MAD began 36 scans and 80 guesses with the bonds half made, tried tops in 128 further arrangements of the spectators, and refined the lowest. DFT tried 4 of its lowest paths, and a lower one may exist. Moves between sites, of the spectators too, are taken to be faster than the step.", "known_errors": ["Against 15 barriers of small molecules on Ru, Rh, Ir and NiAl, derived from measurements (three are those of functionals that match molecular beams, one of them RPBE), the mean absolute error was 0.41 eV (46% of the mean size) in rev-vdW-DF2, 0.50 (55%) in r²SCAN+rVV10, 0.35 (39%) in optB88-vdW and 0.16 (18%) in RPBE. On average rev-vdW-DF2 put the 7 from the gas 0.56 eV (77%) too low, the 5 splittings on the surface 0.29 eV (31%) too low and the 3 recombinations 0.28 eV (22%) too high. In rev-vdW-DF2, 29 differences between them of over 0.2 eV (0.87 on average) were 58% off, and 86% had the right sign. So rev-vdW-DF2 missed our pass mark (0.2 eV and 25%, with differences under 50% off and 85% right in sign). RPBE met it. Trends between faces are barely tested. No measured case had a halogen, a precursor or a large ligand, or was on Mo or a silicide.", "In all 26 whole reactions that were checked against tabulated enthalpies (of metal halides, carbonyls and RuO₄), all four methods put the way from the gaseous precursor to the film too far uphill, by a mean 1.6 to 1.9 eV a molecule (47% to 57% of the mean size). Their spread doesn't show this error, and how it's shared among the steps is unknown.", "That check is of clean faces. Among spectators only two values were checked, water's binding among O on Ru and CO's barrier to burning among O on Rh (with 0.44 of a layer, against the measured 0.5), and the mean absolute error was 0.18 eV (20% of the mean size) in rev-vdW-DF2, 0.33 (37%) in r²SCAN+rVV10, 0.18 (21%) in optB88-vdW and 0.27 (30%) in RPBE. These are too few for a pass.", "A lower arrangement may exist. A fragment that is no step's reactant has seldom had such a start.", "It found one for 1 of the 2 that had none.", "In 14 random cases with no spin in the narrower cells, VASP's r²SCAN+rVV10 gave the saddles' heights over their two ends within 0.008 eV of this program's on average (1.0% of their mean size), and 0.04 eV at worst."], "outcome": "On the lowest proposed path DFT couldn't converge this step's saddle, so the barrier is only an estimate, which may be too high or too low. The top is no stationary point: DFT relaxed it with its reacting coordinates held where PET-MAD's path was highest, and with springs on any other bond within the adsorbate that was about to part. Its distances from the slab were held too, as a first relaxation slid away from that point or was otherwise unsound. ", "entrance": "PET-MAD pressed the molecule through the layer onto the slab and lifted it off in several ways, and DFT relaxed only the highest point of the lowest one or two, with the height of its centre held and springs that keep its bonds from stretching far, which can raise it. A point whose layer then moved by over 0.8 Å is passed over, so the easiest way in may be lower. It lay 3.4 Å from the slab, and at -0.32 eV against the free molecule in rev-vdW-DF2. So no clear barrier over the gas was seen, but the potential may hide one further in.", "in_rev-vdW-DF2": {"apart": {"AlH3(N(CH3)3)*": "Al to 2 Al and 2 Ni; H to 1 Ni (×2)"}, "at_the_top": {"bonds_to_the_slab_Å": {"Al1–Ni(s)": [2.35, 2.37], "Al1–Al(s)": [2.67, 3.08], "H15–Ni(s)": [1.55], "H16–Ni(s)": [1.56]}, "own_bonds_Å": {"C2–N6": 1.45, "N6–C7": 1.46, "N6–C11": 1.46, "Al1–H15": 1.86, "Al1–H16": 1.88, "Al1–H17": 1.58}, "bader_charge_e": 0.23, "bader_charges_e": {"Al1": 1.78, "C2": 0.34, "N6": -0.98, "C7": 0.34, "C11": 0.33}, "work_function_eV": {"the_layer_alone": 5.13, "with_it": 4.74}, "to_the_nearest_spectators_Å": ["C2–F(l) 2.95", "Al1–P(l) 4.05"]}}, "notes": ["The clean face's top is no saddle."], "notes_on_the_results": {"doubts": ["Another path has a saddle in rev-vdW-DF2, at +0.78 eV from this top."]}, "run_times": ["a search for a fragment's layers with the learned potential PET-MAD (96 atoms): 1,125 s on 16 vCPUs (AMD EPYC).", "anneals by molecular dynamics, and relaxations with a learned potential, and not DFT (72 atoms): 97 s on one shared H100.", "relaxations with a learned potential, and not DFT (72 atoms): 1 s on one shared H100.", "rev-vdW-DF2 relaxation of a slab in our DFT code, 5 runs (72 atoms): 40 to 107 s each on 16 vCPUs (AMD EPYC).", "rev-vdW-DF2 single point on a slab in our DFT code, with a search for lower electronic states, 4 runs (72 to 89 atoms): 29 to 520 s each on 16 vCPUs (AMD EPYC, Intel Xeon).", "a search for a fragment's poses with the learned potential PET-MAD (81 atoms): 918 s on 16 vCPUs (AMD EPYC).", "a search for a step's saddles with the learned potential PET-MAD, 2 runs (81 to 89 atoms): 2,309 to 3,292 s each on 16 vCPUs (AMD EPYC).", "a search for a fragment's poses among spectators with the learned potential PET-MAD (89 atoms): 1,105 s on 16 vCPUs (AMD EPYC).", "rev-vdW-DF2 search for a saddle and its ends in our DFT code, with the learned potential PET-MAD choosing the steps, 2 runs (89 atoms): 419 to 994 s each on 16 vCPUs (AMD EPYC).", "r²SCAN+rVV10 single point on a slab in our DFT code, with a search for lower electronic states, 2 runs (72 to 89 atoms): 84 to 94 s each on 16 vCPUs (AMD EPYC).", "optB88-vdW single point on a slab in our DFT code, with a search for lower electronic states, 2 runs (72 to 89 atoms): 56 to 84 s each on 16 vCPUs (Intel Xeon).", "RPBE single point on a slab in our DFT code, with a search for lower electronic states, 2 runs (72 to 89 atoms): 33 to 60 s each on 16 vCPUs (AMD EPYC, Intel Xeon).", "rev-vdW-DF2 relaxation of a held top in our DFT code, with the learned potential PET-MAD choosing the steps (89 atoms): 90 s on 16 vCPUs (Intel Xeon).", "rev-vdW-DF2 force constants of an adsorbate by finite differences in our DFT code, 3 runs (89 atoms): 556 to 865 s each on 16 vCPUs (AMD EPYC, Intel Xeon)."]}